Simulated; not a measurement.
{"formula": "Ti6FeGa2", "space_group": "P-62m", "property": "electric field gradients and quadrupole couplings", "method": {"name": "r²SCAN", "program": "dft", "known_error": "In our tests on 74 crystals, none a known magnet or with a U, 83 quadrupole couplings lay typically 10% from the measured ones, but small ones can be far off, and in four salts with nearly degenerate d orbitals Fe's Mössbauer splittings were mostly 1.6 to 3 times too large."}, "notes": ["The gradients are for atoms at rest. Vzz is the tensor's principal value of largest size. A coupling is the size of eQVzz/h, for the isotope's tabulated quadrupole moment Q (Stone, IAEA, INDC(NDS)-0833, 2021). A site's number counts its element's sites in the structure's order.", "The gradients are those of the magnetic state, whose order, uneven filling of the orbitals or slight distortion can give a site a gradient or an asymmetry that the structure's symmetry forbids. Where it makes a site's atoms differ, the largest is given. An NQR line leaves out the hyperfine field of that order, which would split it.", "The remaining notes are on the crystal's structure and ground state.", "r²SCAN puts the magnetic metals Cr, Fe and Co too low in energy beside many of their compounds, so one that has been made can seem unstable, most of all where that element is among its competing phases."], "caution": "Some of these results are doubtful; see the notes after them.", "structure": {"cell": {"a": 7.333, "c": 3.06}, "sites": [["Ti", "3f", 0.3919, 0, 0], ["Ti", "3g", 0.7486, 0, 0.5], ["Fe", "1a", 0, 0, 0], ["Ga", "2d", "1/3", "2/3", 0.5]], "relaxed_in": "r²SCAN", "starting_structure": "a calculated one from the Alexandria database"}, "values": {"sites": {"Ti1": {"Vzz_1e21_V_per_m2": -4.2, "asymmetry": 0.59, "isotope": "49Ti", "quadrupole_coupling_size_MHz": 25.1, "highest_NQR_line_MHz": 5.18}, "Ti2": {"Vzz_1e21_V_per_m2": 0.69, "asymmetry": 0.41, "isotope": "49Ti", "quadrupole_coupling_size_MHz": 4.15, "highest_NQR_line_MHz": 0.874}, "Fe": {"Vzz_1e21_V_per_m2": 8.68, "asymmetry": 0.0}, "Ga": {"Vzz_1e21_V_per_m2": 9.76, "asymmetry": 0.0, "Vzz_axis": "along c", "isotope": "69Ga", "quadrupole_coupling_size_MHz": 40.4, "highest_NQR_line_MHz": 20.2}}}, "ground_state": {"method": "r²SCAN", "program": "dft", "energy_above_hull_meV_per_atom": 44, "magnetic_order": "ferrimagnetic"}, "notes_on_the_results": {"notes": ["By Löwdin's projections, Ga's p orbital along the axis of Vzz holds 0.77 electrons, and the two across it 1.03 each on average. These counts move charge from anions to cations, so they compare only between sites with like neighbours, and to about 0.03 electron. In our tests such counts followed large changes of a gradient, but not always those of about 10%.", "At Ti1, Ti2 and Fe, a coarser mesh of k-points may change the gradient by up to a quarter, or by 0.04 × 10²¹ V/m² where it is small.", "The remaining notes are on the crystal's structure and ground state.", "DFT often gives a metal weak moments that the real one lacks, so this one's may not be real."]}, "run_times": {"this_property": ["r²SCAN single point with electric field gradients, 2 runs (9 atoms, spin-polarised): 61 s (1,701 k-points) and 1.9 min (3,267 k-points) on 16 vCPUs (AMD EPYC).", "r²SCAN single point (9 atoms, 768 k-points, spin-polarised): 2.6 min on 4 vCPUs (AMD EPYC).", "Together these used 57 vCPU-minutes."]}}